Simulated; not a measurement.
{"formula": "Y2CuInSe4", "space_group": "Cmcm", "property": "band gap", "method": {"name": "HSE06, without phonons or spin–orbit coupling, but for the values that name the coupling", "program": "dft", "known_error": "In our tests on 80 compounds of Cu or Ag, HSE06 missed the measured gap by 0.35 eV on average, and was usually too narrow."}, "notes": ["Coordinates of k are in the reciprocal axes of the conventional cell."], "values": {"band_gap_eV": 1.06, "gap_type": "indirect", "valence_top_at": "Γ", "conduction_bottom_at": "zone-boundary point k = (0, 1, 0)", "least_direct_gap_eV": 1.52, "least_direct_gap_at": "Γ", "band_gap_with_spin_orbit_eV": 1.05}, "structure": {"cell": {"a": 4.062, "b": 13.882, "c": 14.189}, "sites": [["Y", "8f", 0, 0.3654, 0.0642], ["Cu", "4c", 0, 0.8392, 0.25], ["In", "4c", 0, 0.1102, 0.25], ["Se", "4a", 0, 0, 0], ["Se", "4c", 0, 0.4378, 0.25], ["Se", "8f", 0, 0.2676, 0.6138]], "relaxed_in": "r²SCAN+rVV10", "starting_structure": "a calculated one from the Alexandria database"}, "ground_state": {"method": "r²SCAN+rVV10", "program": "dft", "energy_above_hull_meV_per_atom": 56, "band_gap_eV": 0.66, "magnetic_order": "none"}, "notes_on_the_results": {"notes": ["The gap with spin–orbit coupling is HSE06's, less the 0.01 eV that the coupling takes from the gap in r²SCAN on this structure."]}, "run_times": {"this_property": ["HSE06 single point with band energies (16 atoms, 40 k-points, bands at 3 k-points): 48 s on 32 vCPUs (AMD EPYC).", "HSE06 single point (16 atoms, 40 k-points): 32 s on 32 vCPUs (Intel Xeon).", "r²SCAN single point, 2 runs (16 atoms): 15 s (24 k-points) and 28 s (96 k-points) on 4 vCPUs (AMD EPYC).", "r²SCAN single point with band energies (16 atoms, 80 k-points, bands at 84 k-points): 19 s on 16 vCPUs (AMD EPYC).", "r²SCAN single point with band energies (16 atoms, 80 k-points, bands at 15 k-points): 35 s on 4 vCPUs (AMD EPYC).", "r²SCAN+SOC single point with band energies (16 atoms, 48 k-points, with a search for the band edges over many further k-points): 28 s on 16 vCPUs (AMD EPYC).", "Together these used 60 vCPU-minutes.", "Of these, the runs added for a study of the band edges with spin–orbit coupling (methods run: r²SCAN, r²SCAN+SOC) used 18 vCPU-minutes.", "A calculation may also rest on runs that weren't added for it."]}}